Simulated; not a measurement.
{"formula": "SrCa7Mn5Ti3O23", "space_group": "P1", "property": "magnetic ground state among collinear orders", "method": {"name": "r²SCAN+U (U = 1.7 eV on Mn and 1.4 eV on Ti)", "program": "dft", "known_error": "On oxides and halides with a U in our tests, it told rightly whether a magnet has a net moment or is an antiferromagnet in 158 of 184, missed measured ordered moments by 0.3 μB on average, and gave an order to 10 of 11 that really have none. Its competing phases and elements may have used any of our builds. Put on one zero, their energies agreed within 0.13 meV per atom in nine of ten, but about one magnetic run in fifty ended in another state."}, "notes": ["The moments are spins alone, and a site's is that within a sphere whose radius is about 0.4 of its atom's shortest bond.", "A label such as Mn1 counts that element's sites, in the structure's order.", "The polarisation is averaged over about 0.1 eV."], "caution": "Some of these results are doubtful; see the notes after them.", "values": {"magnetic_order": "ferromagnetic", "kind_of_order_is_decided_in_this_method": true, "net_moment_μB_per_formula_unit": 17.0, "magnetisation_T": 0.45, "site_moments_μB": {"Mn1": 2.77, "Mn2": 3.0, "Mn3": 2.84, "Mn4": 3.26, "Mn5": 2.78, "Ti2": 0.03, "O4": 0.04}, "spin_polarisation_at_fermi_level_percent": 100, "whole_band_gap_of_the_insulating_spin_eV": 2.8, "list_of_orders": [{"order": "parallel spins", "energy_meV_per_magnetic_atom": 0}, {"order": "spins opposed in none of the Mn1–Mn2 pairs at 3.74 Å, none of the Mn2–Mn3 pairs at 3.75 Å, all of the Mn2–Mn4 pairs at 3.75 Å and all of the Mn4–Mn5 pairs at 3.80 Å", "energy_meV_per_magnetic_atom": 6.3}, {"order": "spins opposed in none of the Mn1–Mn2 pairs at 3.74 Å, none of the Mn2–Mn3 pairs at 3.75 Å, none of the Mn2–Mn4 pairs at 3.75 Å and all of the Mn4–Mn5 pairs at 3.80 Å", "energy_meV_per_magnetic_atom": 9.4}, {"order": "spins opposed in all of the Mn1–Mn2 pairs at 3.74 Å, all of the Mn2–Mn3 pairs at 3.75 Å, all of the Mn2–Mn4 pairs at 3.75 Å and all of the Mn4–Mn5 pairs at 3.80 Å", "energy_meV_per_magnetic_atom": 105}]}, "structure": {"cell": {"a": 7.61, "b": 7.592, "c": 7.578, "alpha": 90.14, "beta": 89.72, "gamma": 90.17}, "sites": [["Sr", "1a", 0.0103, -0.0006, 0.0131], ["Ca", "1a", 0.5282, 0.0126, 0.0045], ["Ca", "1a", 0.5058, 0.4909, -0.0199], ["Ca", "1a", 0.5414, 0.0038, 0.5224], ["Ca", "1a", 0.4943, 0.4759, 0.4955], ["Ca", "1a", 1.0199, -0.0012, 0.5233], ["Ca", "1a", 0.9893, 0.4854, 0.4798], ["Ca", "1a", 0.9781, 0.485, -0.0206], ["Mn", "1a", 0.2635, 0.2435, 0.2539], ["Mn", "1a", 0.7544, 0.2456, 0.2533], ["Mn", "1a", 0.7611, 0.245, 0.7484], ["Mn", "1a", 0.7607, 0.74, 0.2489], ["Mn", "1a", 0.7605, 0.7413, 0.7471], ["Ti", "1a", 0.2588, 0.246, 0.7533], ["Ti", "1a", 0.243, 0.7341, 0.244], ["Ti", "1a", 0.2667, 0.7428, 0.7504], ["O", "1a", 0.0082, 0.2203, 0.7775], ["O", "1a", 0.0107, 0.2801, 0.2198], ["O", "1a", 0.0137, 0.7678, 0.7751], ["O", "1a", 0.0184, 0.6971, 0.2059], ["O", "1a", 0.2428, 0.4945, 0.8003], ["O", "1a", 0.2934, 0.2082, 0.0067], ["O", "1a", 0.228, 0.2855, 0.5006], ["O", "1a", 0.3188, 0.4942, 0.2241], ["O", "1a", 0.2483, 0.7024, 0.496], ["O", "1a", 0.2856, 0.994, 0.7119], ["O", "1a", 0.2332, 0.9914, 0.289], ["O", "1a", 0.3228, 0.7809, 0.0088], ["O", "1a", 0.519, 0.7105, 0.7105], ["O", "1a", 0.5073, 0.2106, 0.2955], ["O", "1a", 0.5156, 0.2685, 0.7203], ["O", "1a", 0.7279, 0.2771, 1.0013], ["O", "1a", 0.7543, 0.9887, 0.217], ["O", "1a", 0.7306, 0.9929, 0.7773], ["O", "1a", 0.7963, 0.2089, 0.5005], ["O", "1a", 0.7231, 0.4955, 0.294], ["O", "1a", 0.7906, 0.7832, 0.4966], ["O", "1a", 0.7969, 0.4932, 0.7188], ["O", "1a", 0.725, 0.7056, 0.9992]], "relaxed_in": "r²SCAN+U (U = 1.7 eV on Mn and 1.4 eV on Ti)", "starting_structure": "a calculated one from the Materials Project"}, "ground_state": {"method": "r²SCAN+U", "program": "dft", "energy_above_hull_meV_per_atom": 40}, "notes_on_the_results": {"notes": ["By their coarse meshes of k-points, the list's energies can be several meV off.", "The crystal's relaxation moved far from the starting structure.", "The pairs that O bridges at over 140° are Mn–O–Mn at 3.74 to 3.87 Å (155 to 165°).", "This is the lowest state found from 43 collinear starts. The list's distances and energies, per Mn, are from rougher runs with fewer k-points, on the structure relaxed from parallel spins. The list leaves out further states, from +12.6 up.", "The electrons with a U may settle in several states, and this is the lowest that a search found in this cell.", "The ground state's Fermi level lies about 0.8 eV above a gap of about 0.4 eV, with 1 electron between them for every 39 atoms. It is a half-metal, with its gap in the minority spin.", "The crystal comes out as a metal with its U, which suits insulators: a U favours moments, and an order of charges or orbitals that would open a gap can be missed."]}}